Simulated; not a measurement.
{"material": "amorphous SiO₂/largely crystalline HfO₂ with an oxide layer of 75% Ce and 25% Eu", "family": "dipole layers between amorphous silica and largely crystalline hafnia", "design": {"dopant": "Eu", "codopant": "Ce", "share": 75}, "added_cations_1e14_per_cm2": {"Ce": 5.44, "Eu": 1.81}, "method": "Learned potentials made this structure. NEP89 quenched the two films, and PET-MAD relaxed them, and then, with every mass set to 25 u, melted the middle of the stack at 5000 K, held it at 3200 K for 4.5 ps, cooled it to 1400 K in 9 ps and then to 100 K, and relaxed it. r²SCAN in VASP at 420 eV (PAW, Γ point, dipole correction) then relaxed it for up to 12 steps, towards 0.12 eV/Å. Atoms tagged 0 stayed where the potentials put them, and those tagged 2 moved as one body. A threshold shift is the vacuum step of a blank, which is the same stack with a layer of HfO₂, less this stack's. The learned potential is poor for open 4f shells, so it melted Y in place of Eu, and only the DFT relaxation tells the two apart. There Eu is trivalent, with its 4f electrons held in the core, so their levels are left out of the gap. Our DFT code has no PAW file of Eu, Gd or Yb with 4f in the core, so VASP calculated these cells. The undoped ones are our DFT code's.", "check_against_measurements": "This method missed its check: for six elements, differences between mean shifts were 0.32 V off, where 0.25 was allowed and predicting no change gives 0.44. That supports a large change's direction, and not its size. The other quantities are unchecked. No measured shift was compared for Ce. No measured shift was compared for Eu.", "limits": "There is no silicon channel, gate metal or fixed charge, and the layer was put at the interface by hand. The potentials have no explicit long-range electrostatics. PET-MAD's energies favour large dipoles more than r²SCAN's do, so it probably exaggerates differences between layers. The slab's free faces can set its gap. The melt's height is fixed by an assumed volume for each oxide, which the added thickness mostly repeats.", "note": "This is one small glass. Its step scatters from glass to glass by 0.6 to 1.2 V, depending on the layer, so only the mean of many is a prediction. A state's shares are of its weight inside VASP's PAW spheres, and another division would give other shares.", "zero_of_the_shifts": "The blank only adds HfO₂ to HfO₂, which should shift nothing, yet its vacuum step lies 0.26 ± 0.05 V from that of the stack with no layer, for an unknown cause. So the zero of these shifts is unsure by about that much, and those from the blank were mostly more negative than the measured ones.", "threshold_shift_of_all_cells_V": {"mean": -0.483, "standard_error": 0.062, "cells": 123, "mean_from_the_stack_with_no_layer": -0.203}, "r2SCAN": {"vacuum_step_hafnia_less_silica_eV": -1.913, "slab_gap_eV": 1.458, "highest_filled_state_shares": {"O": 0.89, "Si": 0.0, "Hf": 0.0, "Ce": 0.11, "Eu": 0.0}, "lowest_empty_state_shares": {"O": 0.01, "Si": 0.0, "Hf": 0.0, "Ce": 0.98, "Eu": 0.0}, "threshold_shift_V": 0.945, "largest_force_left_eV_per_angstrom": 0.107, "dopants": {"Ce": {"effective_coordination_number": 4.76, "oxygen_bond_angstrom": 2.214, "share_of_its_oxygens_on_Si": 0.52, "share_of_its_oxygens_on_Hf": 0.52}, "Eu": {"effective_coordination_number": 5.81, "oxygen_bond_angstrom": 2.329, "share_of_its_oxygens_on_Si": 0.23, "share_of_its_oxygens_on_Hf": 0.85}}, "Si_O_Si_bridges": 37, "oxygens_on_one_Si": 22, "O_O_bonds": 0}, "structure_from_the_learned_potentials": {"cell_angstrom": [10.5, 10.5, 30.0], "elements": "O O O Si O O Si O O Si Si Si O O Si Si O Si O Si O Si Si Si O O Si O Si O O O Si Si O O Si O O Si O O Si O O O O O O O O O O Si O Si Si O O Si O O O O O O O O Si O O O O Hf Hf O O O O O O O O Hf Hf O O Hf O O O Hf O O O O Hf Hf O O O O Hf O Hf O O O Hf O Hf Hf O O O O O Hf Hf Hf O O O Hf Hf O O Hf O Hf O O O Hf O Hf O O O O Hf O Hf O O O O O Ce Ce O O O O O O O Ce O Ce O Eu O Eu O Ce Ce", "tags": "01101111001111000100001000001101110101111011110100001100111001111000101021211221222121121211111111222211122221221211122112212211122222112112221111111111111111111111111", "positions_angstrom": [[9.99, 1.163, 5.624], [7.311, 1.183, 11.178], [0.893, 9.779, 16.225], [6.334, 0.602, 7.414], [10.414, 8.236, 9.53], [10.18, 8.14, 12.082], [8.847, 3.323, 14.268], [0.853, 10.234, 10.954], [8.33, 4.993, 8.117], [7.31, 4.896, 9.381], [1.092, 2.927, 9.127], [4.563, 8.836, 10.125], [6.041, 5.64, 12.792], [0.414, 3.663, 10.39], [10.016, 8.405, 8.005], [2.273, 7.023, 7.234], [2.165, 5.665, 6.336], [7.312, 6.268, 11.983], [5.89, 4.426, 8.701], [10.462, 2.546, 6.414], [2.137, 4.033, 8.406], [7.879, 7.685, 6.191], [2.478, 5.699, 15.012], [8.198, 4.75, 6.5], [9.816, 9.944, 7.504], [5.176, 10.099, 6.862], [4.969, 8.501, 7.084], [7.59, 0.715, 6.396], [7.176, 2.728, 11.544], [3.572, 4.996, 10.853], [8.616, 7.689, 7.629], [4.938, 8.734, 16.641], [9.092, 8.141, 13.283], [10.17, 9.141, 10.823], [2.608, 6.528, 8.76], [7.807, 3.675, 10.385], [9.007, 10.452, 6.179], [8.696, 5.452, 12.215], [3.04, 9.673, 14.205], [7.2, 10.306, 10.37], [2.827, 1.035, 12.174], [3.49, 7.952, 6.64], [6.013, 8.974, 19.922], [8.658, 9.683, 10.647], [5.59, 3.014, 11.55], [7.329, 10.363, 15.82], [8.546, 9.016, 5.427], [2.265, 5.149, 13.498], [6.987, 0.029, 8.779], [0.841, 7.789, 7.284], [8.214, 6.169, 5.657], [1.482, 3.083, 6.053], [3.883, 7.585, 10.887], [3.362, 0.691, 13.712], [6.249, 7.796, 6.346], [5.566, 3.624, 7.302], [2.893, 6.391, 10.344], [6.58, 9.866, 18.693], [2.029, 1.706, 9.701], [2.477, 4.132, 6.821], [10.492, 2.224, 7.996], [7.743, 2.89, 13.102], [5.917, 9.41, 10.837], [3.43, 10.019, 10.068], [7.098, 6.203, 10.337], [5.664, 2.043, 7.614], [4.088, 3.887, 6.674], [4.992, 8.235, 8.673], [2.286, 0.482, 10.724], [6.736, 4.058, 6.253], [1.447, 6.468, 11.056], [9.41, 3.754, 6.07], [3.431, 0.442, 22.559], [9.469, 10.498, 15.665], [2.019, 5.699, 23.044], [2.375, 3.972, 18.689], [2.157, 9.111, 20.919], [8.639, 2.2, 24.523], [8.641, 9.196, 24.524], [5.255, 3.719, 14.56], [0.904, 0.45, 22.758], [6.155, 3.951, 22.759], [0.582, 9.2, 24.57], [8.852, 4.045, 20.48], [9.935, 0.449, 24.151], [4.598, 9.564, 20.426], [7.556, 5.712, 20.868], [2.02, 9.199, 23.044], [0.56, 2.321, 16.748], [8.64, 5.701, 24.526], [0.126, 7.488, 18.462], [1.233, 5.682, 18.83], [7.287, 9.066, 20.918], [9.461, 0.554, 17.787], [5.397, 7.435, 19.743], [3.894, 6.547, 15.073], [6.533, 5.787, 19.022], [3.081, 0.479, 20.303], [8.683, 7.444, 22.566], [3.39, 9.197, 24.517], [8.683, 0.445, 22.567], [0.581, 2.2, 24.572], [6.956, 8.809, 16.946], [4.526, 2.168, 16.865], [0.393, 9.564, 18.194], [6.156, 0.452, 22.758], [3.43, 3.946, 22.56], [0.902, 3.949, 22.756], [4.683, 7.449, 24.145], [2.489, 5.722, 20.787], [7.271, 9.2, 23.051], [2.018, 2.2, 23.043], [9.833, 9.599, 19.982], [5.829, 2.2, 24.572], [5.753, 4.836, 17.348], [4.391, 1.972, 19.669], [5.161, 4.435, 19.821], [4.682, 0.448, 24.144], [9.935, 3.949, 24.15], [2.472, 2.597, 16.471], [9.72, 2.586, 19.388], [0.904, 7.448, 22.758], [6.156, 7.451, 22.76], [3.363, 3.748, 20.393], [4.683, 3.949, 24.145], [5.83, 5.699, 24.573], [1.461, 6.781, 15.7], [9.304, 2.959, 17.404], [10.293, 5.485, 20.278], [7.27, 2.2, 23.05], [3.388, 2.197, 24.514], [3.39, 5.7, 24.515], [0.583, 5.698, 24.57], [9.935, 7.448, 24.15], [2.11, 0.024, 18.636], [3.382, 7.616, 20.38], [3.432, 7.445, 22.559], [2.158, 2.166, 20.964], [2.682, 7.175, 18.597], [8.68, 3.948, 22.567], [7.27, 5.7, 23.052], [5.829, 9.202, 24.572], [5.634, 2.955, 18.291], [10.282, 3.656, 13.685], [7.713, 7.348, 18.518], [7.519, 2.354, 20.875], [7.286, 2.139, 17.62], [9.639, 6.986, 14.284], [8.422, 0.687, 19.86], [4.154, 3.99, 12.583], [8.274, 4.386, 15.407], [8.814, 1.983, 15.272], [7.625, 7.739, 12.66], [10.356, 4.863, 17.488], [7.248, 7.088, 15.872], [7.953, 4.37, 18.697], [2.607, 1.769, 14.694], [6.012, 5.55, 15.169], [9.168, 9.609, 13.94], [0.276, 5.08, 12.067], [2.591, 4.438, 16.0], [9.128, 7.488, 20.295], [4.934, 0.996, 13.795], [6.244, 1.714, 15.261], [9.111, 8.756, 16.735], [3.0, 8.554, 15.987], [9.552, 6.604, 16.343]]}, "structure_after_r2SCAN": {"cell_angstrom": [10.5, 10.5, 30.0], "elements": "O O O Si O O Si O O Si Si Si O O Si Si O Si O Si O Si Si Si O O Si O Si O O O Si Si O O Si O O Si O O Si O O O O O O O O O O Si O Si Si O O Si O O O O O O O O Si O O O O Hf Hf O O O O O O O O Hf Hf O O Hf O O O Hf O O O O Hf Hf O O O O Hf O Hf O O O Hf O Hf Hf O O O O O Hf Hf Hf O O O Hf Hf O O Hf O Hf O O O Hf O Hf O O O O Hf O Hf O O O O O Ce Ce O O O O O O O Ce O Ce O Eu O Eu O Ce Ce", "tags": "01101111001111000100001000001101110101111011110100001100111001111000101021211221222121121211111111222211122221221211122112212211122222112112221111111111111111111111111", "positions_angstrom": [[9.99, 1.163, 5.624], [7.338, 1.165, 11.177], [0.609, 9.613, 16.139], [6.334, 0.602, 7.414], [10.408, 8.215, 9.527], [10.076, 8.066, 12.056], [8.678, 3.291, 14.22], [0.783, 10.207, 10.985], [8.33, 4.993, 8.117], [7.31, 4.896, 9.381], [1.083, 2.923, 9.107], [4.526, 8.828, 10.122], [5.872, 5.618, 12.712], [0.38, 3.666, 10.353], [10.016, 8.405, 8.005], [2.273, 7.023, 7.234], [2.165, 5.665, 6.336], [7.161, 6.255, 11.945], [5.89, 4.426, 8.701], [10.462, 2.546, 6.414], [2.137, 4.033, 8.406], [7.879, 7.685, 6.191], [2.258, 5.52, 14.913], [8.198, 4.75, 6.5], [9.816, 9.944, 7.504], [5.176, 10.099, 6.862], [4.969, 8.501, 7.084], [7.59, 0.715, 6.396], [7.067, 2.701, 11.505], [3.514, 4.962, 10.784], [8.616, 7.689, 7.629], [4.647, 8.642, 16.491], [8.912, 8.141, 13.184], [10.12, 9.101, 10.818], [2.608, 6.528, 8.76], [7.761, 3.676, 10.402], [9.007, 10.452, 6.179], [8.53, 5.449, 12.256], [2.768, 9.528, 14.039], [7.17, 10.293, 10.364], [2.665, 1.076, 12.191], [3.49, 7.952, 6.64], [5.665, 9.007, 19.732], [8.606, 9.622, 10.63], [5.474, 2.898, 11.44], [7.094, 10.313, 15.67], [8.546, 9.016, 5.427], [2.083, 4.998, 13.386], [6.987, 0.029, 8.779], [0.841, 7.789, 7.284], [8.214, 6.169, 5.657], [1.482, 3.083, 6.053], [3.876, 7.558, 10.885], [3.133, 0.581, 13.718], [6.249, 7.796, 6.346], [5.566, 3.624, 7.302], [2.857, 6.389, 10.342], [6.255, 9.847, 18.48], [1.988, 1.688, 9.702], [2.477, 4.132, 6.821], [10.492, 2.224, 7.996], [7.538, 2.9, 13.09], [5.859, 9.444, 10.83], [3.359, 9.99, 10.104], [7.058, 6.217, 10.297], [5.664, 2.043, 7.614], [4.088, 3.887, 6.674], [4.992, 8.235, 8.673], [2.205, 0.46, 10.727], [6.736, 4.058, 6.253], [1.425, 6.459, 11.07], [9.41, 3.754, 6.07], [3.048, 0.489, 22.369], [9.191, 10.427, 15.564], [1.636, 5.746, 22.854], [2.068, 4.004, 18.543], [1.805, 9.174, 20.706], [8.256, 2.247, 24.334], [8.258, 9.243, 24.335], [4.968, 3.68, 14.376], [0.521, 0.496, 22.569], [5.772, 3.997, 22.569], [0.199, 9.247, 24.381], [8.498, 4.068, 20.316], [9.552, 0.495, 23.961], [4.246, 9.607, 20.221], [7.197, 5.737, 20.7], [1.637, 9.245, 22.854], [0.337, 2.361, 16.728], [8.257, 5.747, 24.336], [-0.138, 7.5, 18.329], [0.932, 5.705, 18.721], [6.922, 9.136, 20.744], [9.264, 0.537, 17.641], [5.055, 7.464, 19.589], [3.626, 6.443, 14.967], [6.174, 5.81, 18.874], [2.768, 0.552, 20.159], [8.3, 7.49, 22.376], [3.007, 9.243, 24.327], [8.3, 0.491, 22.378], [0.198, 2.246, 24.382], [6.649, 8.754, 16.761], [4.358, 2.178, 16.863], [0.169, 9.604, 18.114], [5.773, 0.498, 22.568], [3.047, 3.993, 22.371], [0.519, 3.996, 22.566], [4.3, 7.496, 23.956], [2.135, 5.774, 20.606], [6.888, 9.247, 22.862], [1.635, 2.247, 22.854], [9.52, 9.653, 19.82], [5.446, 2.246, 24.382], [5.477, 4.801, 17.216], [4.084, 2.028, 19.583], [4.829, 4.488, 19.697], [4.3, 0.495, 23.954], [9.552, 3.995, 23.96], [2.262, 2.489, 16.536], [9.382, 2.594, 19.276], [0.522, 7.495, 22.568], [5.773, 7.497, 22.571], [3.044, 3.785, 20.241], [4.3, 3.995, 23.955], [5.447, 5.745, 24.383], [1.192, 6.561, 15.603], [9.066, 2.971, 17.258], [9.956, 5.477, 20.133], [6.887, 2.247, 22.861], [3.005, 2.244, 24.324], [3.007, 5.747, 24.326], [0.2, 5.744, 24.38], [9.552, 7.495, 23.96], [1.833, 0.201, 18.444], [3.053, 7.677, 20.213], [3.049, 7.491, 22.369], [1.815, 2.219, 20.792], [2.383, 7.23, 18.433], [8.297, 3.994, 22.378], [6.887, 5.746, 22.863], [5.446, 9.248, 24.382], [5.459, 2.968, 18.286], [10.105, 3.644, 13.638], [7.364, 7.338, 18.338], [7.114, 2.397, 20.659], [7.078, 2.053, 17.596], [9.394, 7.008, 14.238], [8.085, 0.721, 19.626], [3.925, 3.791, 12.417], [8.08, 4.305, 15.4], [8.656, 1.937, 15.214], [7.452, 7.753, 12.563], [10.039, 4.863, 17.438], [6.979, 7.044, 15.714], [7.565, 4.348, 18.57], [2.377, 1.509, 14.835], [5.745, 5.504, 15.022], [8.988, 9.623, 13.801], [0.123, 5.084, 11.993], [2.437, 4.251, 15.864], [8.802, 7.516, 20.134], [4.705, 0.863, 13.8], [6.016, 1.725, 15.231], [8.784, 8.728, 16.639], [2.686, 8.411, 15.822], [9.285, 6.597, 16.256]]}, "run_times": ["melt and quench of 2 cells with the learned potential PET-MAD, 64 runs (167 atoms): 2,068 to 5,262 s each on 4 vCPUs (AMD EPYC, Intel Xeon).", "r²SCAN relaxation in VASP, 128 runs (167 atoms): 1,281 to 13,931 s each on 16 vCPUs (AMD EPYC, Intel Xeon).", "HSE06 single point in VASP, 4 runs (167 atoms): 1,666 to 3,541 s each on 16 vCPUs (AMD EPYC, Intel Xeon)."]}